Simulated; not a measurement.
{"formula": "LaMnRhSi2", "space_group": "I-4m2", "property": "magnetic moments under pressure", "method": {"name": "r²SCAN, from cells of slightly less and more volume with the shape and atoms relaxed, at 0 K", "program": "dft", "known_error": "In our tests of r²SCAN on three strongly magnetic metals, the net moment's fall with pressure was within 12% of the measured one in two of them, but three times too small in YFe₂, and in 29 crystals whose d ln m/d ln V was 1 or more, another meta-GGA found no magnetic order in half, and typically differed by a factor of two in the rest."}, "notes": ["The remaining notes are on the crystal's structure and ground state.", "r²SCAN can give a metal moments that are too large, or that the real one lacks, and can choose the wrong order."], "caution": "The crystal's structure or ground state is in some doubt; see the notes after the results.", "structure": {"cell": {"a": 4.113, "c": 10.518}, "sites": [["La", "2a", 0, 0, 0], ["Mn", "2c", 0, 0.5, 0.25], ["Rh", "2d", 0, 0.5, 0.75], ["Si", "4e", 0, 0, 0.3786]], "relaxed_in": "r²SCAN", "starting_structure": "a calculated one, made by putting other elements into a structure from the Materials Project or the Crystallography Open Database and relaxing it with the learned potential PET-OMat"}, "values": {"log_moment_slope_with_log_volume": 0.77, "hydrostatic_bulk_modulus_GPa": 118}, "ground_state": {"method": "r²SCAN", "program": "dft", "energy_above_hull_meV_per_atom": 0, "magnetic_order": "antiferromagnetic"}, "notes_on_the_results": {"notes": ["With 2% less and more volume (steps of 0.02 in ln V), and the shape and atoms relaxed, in the same magnetic order, the pressure changes by +2.46 and −2.25 GPa, which is a bulk modulus of 118 GPa. Each 1% of volume changes a by 0.32% and c by 0.37%.", "The integral of the spin density's size, which is 0.85 μB per atom, changes by −1.58% when squeezed and by +1.48% when stretched, so d ln m/d ln V is 0.77.", "The remaining notes are on the crystal's structure and ground state.", "In its magnetic order, a distortion shifts atoms by up to 0.01 Å, which is averaged out in the structure that is given."]}, "run_times": {"this_property": ["r²SCAN relaxation in a fixed cell, 7 runs (10 atoms, 525 k-points, spin-polarised): from 24 s (1 step) to 65 s (4 steps) on 16 vCPUs (AMD EPYC), summing to 4.5 min."]}}